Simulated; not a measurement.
{"formula": "Sc5PtGa4", "space_group": "P4/mmm", "property": "orbital make-up of the electronic states", "method": {"name": "r²SCAN, with Löwdin's projections of the states", "program": "our DFT code", "known_error": "In our tests on 61 crystals, our DFT code and VASP agreed within 0.05 eV on a centre and 1 point on a share nine times in ten, but another choice of orbitals often changes a share by 10 to 60% of itself, and typically moves a centre by 0.1 eV, or by 0.3 for an early metal's d and 0.7 for a metal's p."}, "notes": ["Our DFT code projects the states on free atoms' orbitals, made orthogonal by Löwdin's method, and our own script averages over energy, so counts and shares are approximate.", "A shell's centre is the mean energy of the middle 80% of its filled states, over all its element's atoms, and its marks are the means around their 10% and 90% points. Its count includes its share of the bonds, so a formally empty shell has one too.", "Energies are from the Fermi level, and states are counted down to −12 eV, or −17 for Sc 3d, Ga 4s and Ga 4p. A shell may have gaps between its marks, so its centre is a mean and needn't be a level. Weight in a distant band can pull a mark far out, and the centre too.", "Densities of states are of both spins, and are converged to about 5%, except beside narrow peaks and in dips. Those at the Fermi level are averaged over about 0.1 eV, so beside a steep edge they take in its tail.", "The rest of the states lies in shells that aren't named, such as most elements' outer s, or in no orbital, as between the atoms. Most metals' empty p shells aren't projected on, so their neighbours' counts and shares take in part of that weight.", "The d shell of Sc is wide enough to take in part of the neighbours' states, so its weight in the filled states and at the Fermi level can be too high.", "These states are calculated without spin–orbit coupling, which would split Pt 5d."], "structure": {"cell": {"a": 3.347, "c": 16.475}, "sites": [["Sc", "1a", 0, 0, 0], ["Sc", "2g", 0, 0, 0.2025], ["Sc", "2g", 0, 0, 0.4045], ["Pt", "1d", 0.5, 0.5, 0.5], ["Ga", "2h", 0.5, 0.5, 0.1012], ["Ga", "2h", 0.5, 0.5, 0.3029]], "relaxed_in": "r²SCAN", "starting_structure": "a calculated one from the Alexandria database"}, "values": {"filled_shells": {"Sc 3d": {"electrons_per_atom": 1.9, "centre_eV": -2.25, "lower_mark_eV": -5.8, "upper_mark_eV": -0.4}, "Pt 5d": {"electrons_per_atom": 9.0, "centre_eV": -3.92, "lower_mark_eV": -4.9, "upper_mark_eV": -2.5}, "Ga 4s": {"electrons_per_atom": 1.2, "centre_eV": -6.8, "lower_mark_eV": -8.6, "upper_mark_eV": -3.4}, "Ga 4p": {"electrons_per_atom": 2.4, "centre_eV": -2.77, "lower_mark_eV": -6.4, "upper_mark_eV": -0.9}}, "states_at_the_fermi_level_per_eV_per_atom": 0.36, "mean_states_per_eV_per_atom_in_ranges_from_the_fermi_level": {"−1.5 to 0 eV": 0.45, "−0.3 to 0 eV": 0.38, "0 to 0.3 eV": 0.4, "0 to 1.5 eV": 1.09}, "shares_at_the_fermi_level_percent": {"Sc 3d": 67, "Ga 4p": 16, "Pt 5d": 5, "Ga 4s": 4, "the rest": 9}, "states_at_the_fermi_level_per_eV_per_atom_of_its_element": {"Sc 3d": 0.47, "Pt 5d": 0.18, "Ga 4s": 0.034, "Ga 4p": 0.14}}, "ground_state": {"method": "r²SCAN", "program": "our DFT code", "energy_above_hull_meV_per_atom": 47, "magnetic_order": "none"}, "notes_on_the_results": {"notes": ["Within 1.5 eV of the Fermi level the density of states, per eV and atom and averaged over about 0.1 eV, is highest (1.44) at +0.80 eV. Within 1.5 eV of the Fermi level it is lowest (0.35) at +0.05 eV."]}, "run_times": {"this_property": ["Our DFT code, r²SCAN single point with density of states (10 atoms, 363 k-points, 1,600-point k-mesh for the density of states): 18 s on 16 vCPUs (AMD EPYC)."]}}